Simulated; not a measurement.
{"formula": "Ba5Mn5O14", "space_group": "Ama2", "property": "electric field gradients and quadrupole couplings", "method": {"name": "r²SCAN+U (U = 1.7 eV on Mn)", "program": "dft", "known_error": "In our tests on 74 crystals, none a known magnet or with a U, 83 quadrupole couplings lay typically 10% from the measured ones, but small ones can be far off, and in four salts with nearly degenerate d orbitals Fe's Mössbauer splittings were mostly 1.6 to 3 times too large."}, "notes": ["The gradients are for atoms at rest. Vzz is the tensor's principal value of largest size. A coupling is the size of eQVzz/h, for the isotope's tabulated quadrupole moment Q (Stone, IAEA, INDC(NDS)-0833, 2021). A site's number counts its element's sites in the structure's order.", "The gradients are those of the magnetic state, whose order, uneven filling of the orbitals or slight distortion can give a site a gradient or an asymmetry that the structure's symmetry forbids. Where it makes a site's atoms differ, the largest is given. An NQR line leaves out the hyperfine field of that order, which would split it.", "The remaining notes are on the crystal's structure and ground state.", "In our tests on oxides, the gap in r²SCAN with a U missed measured ones by 0.5 eV on average, and was about as often too wide as too narrow.", "r²SCAN+U can choose the wrong magnetic order, or give one to a crystal that really has none."], "caution": "The crystal's structure or ground state is in some doubt; see the notes after the results.", "structure": {"cell": {"a": 23.486, "b": 9.828, "c": 5.724}, "sites": [["Ba", "4b", 0.25, 0.005, 0], ["Ba", "8c", 0.0461, 0.1674, 0.496], ["Ba", "8c", 0.1406, 0.3383, 0.0056], ["Mn", "4a", 0, 0, 0.99], ["Mn", "8c", 0.1066, 0.502, 0.4994], ["Mn", "8c", 0.1926, 0.1691, 0.4951], ["O", "4b", 0.25, 0.0331, 0.5225], ["O", "4b", 0.25, 0.2518, 0.307], ["O", "8c", 0.0519, 0.4258, 0.2702], ["O", "8c", 0.0516, 0.4267, 0.7128], ["O", "8c", 0.0516, 0.1481, 0.9932], ["O", "8c", 0.1477, 0.0826, 0.2387], ["O", "8c", 0.1513, 0.3389, 0.5092], ["O", "8c", 0.1518, 0.0913, 0.7598]], "relaxed_in": "r²SCAN+U (U = 1.7 eV on Mn)", "starting_structure": "a calculated one from the Materials Project"}, "values": {"sites": {"Ba1": {"Vzz_1e21_V_per_m2": 17.5, "asymmetry": 0.27, "isotope": "137Ba", "quadrupole_coupling_size_MHz": 100, "highest_NQR_line_MHz": 50.6}, "Ba2": {"Vzz_1e21_V_per_m2": 6.72, "asymmetry": 0.04, "isotope": "137Ba", "quadrupole_coupling_size_MHz": 38.4, "highest_NQR_line_MHz": 19.2}, "Ba3": {"Vzz_1e21_V_per_m2": 13.2, "asymmetry": 0.09, "isotope": "137Ba", "quadrupole_coupling_size_MHz": 75.5, "highest_NQR_line_MHz": 37.8}, "Mn1": {"Vzz_1e21_V_per_m2": -1.88, "asymmetry": 0.01, "Vzz_axis": "along a", "isotope": "55Mn", "quadrupole_coupling_size_MHz": 15.0, "highest_NQR_line_MHz": 4.49}, "Mn2": {"Vzz_1e21_V_per_m2": -2.31, "asymmetry": 0.22, "Vzz_axis": "towards a neighbouring O", "isotope": "55Mn", "quadrupole_coupling_size_MHz": 18.4, "highest_NQR_line_MHz": 5.48}, "Mn3": {"Vzz_1e21_V_per_m2": 0.98, "asymmetry": 0.53, "Vzz_axis": "at 47° to its shortest bond (to O)", "isotope": "55Mn", "quadrupole_coupling_size_MHz": 7.82, "highest_NQR_line_MHz": 2.23}, "O1": {"Vzz_1e21_V_per_m2": -6.56, "asymmetry": 0.02, "isotope": "17O", "quadrupole_coupling_size_MHz": 4.06, "highest_NQR_line_MHz": 1.22}, "O2": {"Vzz_1e21_V_per_m2": -6.84, "asymmetry": 0.03, "isotope": "17O", "quadrupole_coupling_size_MHz": 4.23, "highest_NQR_line_MHz": 1.27}, "O3": {"Vzz_1e21_V_per_m2": -6.7, "asymmetry": 0.17, "isotope": "17O", "quadrupole_coupling_size_MHz": 4.15, "highest_NQR_line_MHz": 1.24}, "O4": {"Vzz_1e21_V_per_m2": -7.81, "asymmetry": 0.25, "isotope": "17O", "quadrupole_coupling_size_MHz": 4.84, "highest_NQR_line_MHz": 1.43}, "O5": {"Vzz_1e21_V_per_m2": -7.64, "asymmetry": 0.21, "isotope": "17O", "quadrupole_coupling_size_MHz": 4.73, "highest_NQR_line_MHz": 1.41}, "O6": {"Vzz_1e21_V_per_m2": 9.84, "asymmetry": 0.05, "isotope": "17O", "quadrupole_coupling_size_MHz": 6.09, "highest_NQR_line_MHz": 1.83}, "O7": {"Vzz_1e21_V_per_m2": 8.64, "asymmetry": 0.28, "isotope": "17O", "quadrupole_coupling_size_MHz": 5.35, "highest_NQR_line_MHz": 1.58}, "O8": {"Vzz_1e21_V_per_m2": 9.21, "asymmetry": 0.29, "isotope": "17O", "quadrupole_coupling_size_MHz": 5.7, "highest_NQR_line_MHz": 1.68}}}, "ground_state": {"method": "r²SCAN+U", "program": "dft", "energy_above_hull_meV_per_atom": 0, "magnetic_order": "antiferromagnetic"}, "notes_on_the_results": {"notes": ["By Löwdin's projections, Mn1's d orbitals hold 5.05 electrons, and dxy + dx²−y² − (dxz + dyz)/2 − dz² is +0.01, with z along the axis of Vzz; Mn2's d orbitals hold 5.01 electrons, and dxy + dx²−y² − (dxz + dyz)/2 − dz² is −0.05, with z along the axis of Vzz; Mn3's d orbitals hold 5.10 electrons, and dxy + dx²−y² − (dxz + dyz)/2 − dz² is +0.18, with z along the axis of Vzz. These counts move charge from anions to cations, so they compare only between sites with like neighbours, and to about 0.03 electron. A positive imbalance makes Vzz more positive, but uneven p orbitals, which aren't counted, often outweigh it.", "The remaining notes are on the crystal's structure and ground state.", "The electrons with a U may settle in several states, and this is the lowest that a search found in this cell."]}, "run_times": {"this_property": ["r²SCAN+U single point with electric field gradients (96 atoms, 30 k-points, spin-polarised): 17 min on 16 vCPUs (Intel Xeon).", "r²SCAN+U single point (96 atoms, 30 k-points, spin-polarised): 19 min on 16 vCPUs (Intel Xeon).", "Together these used 9.8 vCPU-hours."]}}